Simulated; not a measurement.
{"formula": "Ni6AlAs", "space_group": "P4/mmm", "property": "electric field gradients and quadrupole couplings", "method": {"name": "r²SCAN", "program": "our DFT code", "known_error": "In our tests on 74 crystals, none a known magnet or with a U, 83 quadrupole couplings lay typically 10% from the measured ones, but small ones can be far off, and in four salts with nearly degenerate d orbitals Fe's Mössbauer splittings were mostly 1.6 to 3 times too large."}, "notes": ["The gradients are for atoms at rest. Vzz is the tensor's principal value of largest size. A coupling is the size of eQVzz/h, for the isotope's tabulated quadrupole moment Q (Stone, IAEA, INDC(NDS)-0833, 2021). A site's number counts its element's sites in the structure's order.", "The gradients are those of the magnetic state, whose order, uneven filling of the orbitals or slight distortion can give a site a gradient or an asymmetry that the structure's symmetry forbids. Where it makes a site's atoms differ, the largest is given. An NQR line leaves out the hyperfine field of that order, which would split it."], "caution": "Some of these results are doubtful; see the notes after them.", "structure": {"cell": {"a": 5.001, "c": 3.524}, "sites": [["Ni", "2e", 0, 0.5, 0.5], ["Ni", "4j", 0.2488, 0.2488, 0], ["Al", "1b", 0, 0, 0.5], ["As", "1d", 0.5, 0.5, 0.5]], "relaxed_in": "r²SCAN", "starting_structure": "a calculated one from the Alexandria database"}, "values": {"sites": {"Ni1": {"Vzz_1e21_V_per_m2": 5.37, "asymmetry": 0.74, "isotope": "61Ni", "quadrupole_coupling_size_MHz": 21.0, "highest_NQR_line_MHz": 11.5}, "Ni2": {"Vzz_1e21_V_per_m2": -4.46, "asymmetry": 0.05, "isotope": "61Ni", "quadrupole_coupling_size_MHz": 17.5, "highest_NQR_line_MHz": 8.73}, "Al": {"Vzz_1e21_V_per_m2": -0.04}, "As": {"Vzz_1e21_V_per_m2": -1.63, "asymmetry": 0.0, "Vzz_axis": "along c", "isotope": "75As", "quadrupole_coupling_size_MHz": 12.3, "highest_NQR_line_MHz": 6.14}}}, "ground_state": {"method": "r²SCAN", "program": "our DFT code", "energy_above_hull_meV_per_atom": 34, "magnetic_order": "ferromagnetic", "kind_of_order_is_decided_in_this_method": false}, "notes_on_the_results": {"notes": ["By Löwdin's projections, As's p orbital along the axis of Vzz holds 1.25 electrons, and the two across it 1.22 each on average. These counts move charge from anions to cations, so they compare only between sites with like neighbours, and to about 0.03 electron. In our tests an imbalance of under 0.2 electron followed the gradient poorly.", "The gradient at Ni1 and Ni2 is less sure than the known error says. In our repeats of gradients over 0.3 × 10²¹ V/m² that passed our other checks, our DFT code's and VASP's sizes differed by over a quarter at 17 of 48 sites of Ni and 12 of 44 of Ir, against 4% of all others.", "At Ni1, Ni2 and Al, a coarser mesh of k-points may change the gradient by up to a quarter, or by 0.04 × 10²¹ V/m² where it is small.", "At Al the asymmetry comes out as 0.00, and 27Al's coupling and highest NQR line as 0.13 and 0.039 MHz. Only Vzz is given as a value, and it shows only that the gradient is near zero, since in a metal so small a one may be mostly the k-mesh's noise.", "The remaining notes are on the crystal's structure and ground state.", "The magnetic order is undecided, since the lowest states are too close to rank with confidence. DFT often gives a metal weak moments that the real one lacks, so this one's may not be real."]}, "run_times": {"this_property": ["Our DFT code, r²SCAN single point with electric field gradients, 2 runs (8 atoms, spin-polarised): 48 s (2,106 k-points) and 1.7 min (4,352 k-points) on 16 vCPUs (AMD EPYC).", "Our DFT code, r²SCAN single point (8 atoms, 980 k-points, spin-polarised): 2.3 min on 4 vCPUs (AMD EPYC).", "Together these used 49 vCPU-minutes."]}}